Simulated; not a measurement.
{"formula": "RbSbBrF3", "space_group": "P-1", "property": "phonon spectrum", "method": {"name": "harmonic phonons by finite displacements in r²SCAN", "program": "The DFT code for the forces and phonopy 4.13 for the interpolation, with our own scripts for the force constants and sums", "known_error": "In our tests of r²SCAN on insulators without moments, the highest optical frequency at Γ, without any longitudinal shift, was typically 1.3% from the measured one (91 crystals) and the entropy at 298 K 1.2% (62), with nine in ten within about 6 and 4%, but one soft polar mode was 30% too low."}, "notes": ["The force constants are from frozen waves at 8 distinct wavevectors, on a superlattice that is at least 8 Å across.", "The LO–TO splitting is from Born charges and ε∞ found by perturbation theory with r²SCAN.", "The optical frequencies at Γ are without the shift of the longitudinal modes.", "On a superlattice under 10 Å across the displacements may be off by 5% or more, since it has few of the long waves on which they rest.", "The sums over the modes are given whether or not the crystal survives to each temperature, and leave out anharmonicity and thermal expansion.", "An instability between the calculated wavevectors could be missed, as could a weak one to a uniform strain.", "The Debye temperature is that of a Debye spectrum with the same mean frequency, and can lie far from the usual one, which rests on the sound waves.", "The dispersion's lines are in the reciprocal axes of the conventional cell, and run from Γ up to the wave that doubles the primitive cell. A point with * is interpolated, which is least sure for the lowest branches, and can make a real mode imaginary. At ζ = 0 the longitudinal modes have their shift for that direction. On a superlattice under 10 Å across, a low mode with * can be off by half or more, as one was in our test of HfVGe.", "Wavevectors q are in the reciprocal axes of the conventional cell.", "The values leave out spin–orbit coupling.", "The remaining notes are on the crystal's structure and ground state.", "The gap of a halide in r²SCAN is typically 25 to 35% too narrow, by our tests."], "values": {"has_imaginary_modes": false, "highest_frequency_cm-1": 561, "optical_frequencies_at_gamma_cm-1": [39, 43, 51, 52, 54, 62, 70, 74, 82, 84, 86, 91, 94, 111, 111, 129, 132, 147, 149, 160, 164, 198, 208, 245, 250, 276, 289, 459, 472, 486, 492, 518, 550], "highest_longitudinal_frequency_at_gamma_cm-1": 561, "frequencies_at_zone_boundary_cm-1": {"q = (0, 1/2, 0)": [23, 30, 36, 39, 44, 45, 52, 54, 67, 67, 74, 81, 84, 88, 89, 98, 107, 117, 120, 146, 147, 154, 163, 163, 200, 206, 248, 250, 282, 289, 462, 469, 488, 510, 543, 545], "q = (0, 0, 1/2)": [23, 25, 33, 33, 46, 47, 56, 59, 65, 68, 74, 77, 83, 88, 94, 104, 104, 120, 122, 142, 147, 150, 162, 163, 204, 206, 249, 250, 288, 290, 471, 474, 493, 494, 549, 553], "q = (0, 1/2, 1/2)": [27, 33, 39, 41, 43, 52, 52, 55, 65, 71, 72, 73, 83, 84, 84, 86, 118, 122, 132, 140, 148, 149, 163, 164, 197, 210, 245, 256, 276, 291, 466, 467, 483, 515, 535, 556], "q = (1/2, 0, 1/2)": [31, 34, 41, 56, 57, 60, 61, 64, 69, 71, 79, 83, 91, 94, 98, 103, 104, 108, 114, 122, 123, 134, 145, 149, 199, 203, 263, 271, 283, 285, 477, 480, 498, 505, 538, 544], "q = (1/2, 1/2, 1/2)": [31, 41, 46, 51, 51, 55, 59, 61, 65, 72, 81, 86, 90, 94, 95, 97, 100, 110, 122, 123, 125, 132, 147, 148, 201, 204, 266, 268, 282, 285, 474, 478, 500, 508, 537, 546], "q = (1/2, 0, 0)": [35, 39, 46, 51, 55, 58, 62, 62, 69, 72, 84, 87, 90, 90, 97, 98, 99, 107, 119, 125, 128, 130, 148, 149, 196, 206, 266, 267, 282, 285, 474, 478, 497, 506, 537, 545], "q = (1/2, 1/2, 0)": [38, 42, 46, 50, 51, 56, 61, 61, 67, 71, 74, 82, 93, 94, 97, 99, 104, 113, 113, 124, 124, 136, 144, 150, 202, 203, 264, 270, 283, 284, 475, 477, 500, 506, 538, 544]}, "dispersion_cm-1": {"(ζ, 0, 0)": {"ζ = 0": [0, 0, 0, 39, 43, 51, 54, 55, 62, 70, 74, 82, 86, 86, 92, 94, 111, 115, 129, 132, 149, 160, 164, 165, 206, 208, 245, 250, 283, 289, 469, 473, 486, 499, 539, 550], "ζ = 1/4*": [26, 28, 39, 45, 48, 51, 53, 60, 71, 75, 79, 82, 86, 90, 93, 96, 104, 110, 128, 128, 138, 143, 149, 161, 200, 209, 257, 260, 280, 288, 469, 480, 494, 501, 539, 544], "ζ = 1/2": [35, 39, 46, 51, 55, 58, 62, 62, 69, 72, 84, 87, 90, 90, 97, 98, 99, 107, 119, 125, 128, 130, 148, 149, 196, 206, 266, 267, 282, 285, 474, 478, 497, 506, 537, 545]}, "(0, ζ, 0)": {"ζ = 0": [0, 0, 0, 39, 43, 51, 54, 54, 70, 74, 74, 82, 86, 88, 94, 98, 111, 114, 129, 136, 147, 149, 160, 164, 204, 208, 245, 251, 286, 289, 460, 473, 486, 496, 550, 557], "ζ = 1/4*": [14, 20, 26, 37, 44, 47, 52, 54, 65, 73, 77, 82, 84, 88, 91, 95, 112, 116, 122, 145, 147, 150, 161, 164, 202, 207, 247, 250, 284, 289, 461, 471, 487, 502, 548, 551], "ζ = 1/2": [23, 30, 36, 39, 44, 45, 52, 54, 67, 67, 74, 81, 84, 88, 89, 98, 107, 117, 120, 146, 147, 154, 163, 163, 200, 206, 248, 250, 282, 289, 462, 469, 488, 510, 543, 545]}, "(0, 0, ζ)": {"ζ = 0": [0, 0, 0, 39, 43, 51, 53, 54, 67, 70, 74, 84, 86, 89, 94, 101, 111, 118, 129, 134, 148, 149, 161, 164, 202, 208, 245, 252, 289, 289, 472, 473, 486, 499, 550, 552], "ζ = 1/4*": [13, 16, 29, 36, 42, 47, 52, 57, 68, 72, 73, 80, 85, 89, 93, 100, 108, 120, 125, 139, 148, 149, 161, 163, 202, 207, 247, 251, 288, 290, 471, 474, 488, 498, 549, 552], "ζ = 1/2": [23, 25, 33, 33, 46, 47, 56, 59, 65, 68, 74, 77, 83, 88, 94, 104, 104, 120, 122, 142, 147, 150, 162, 163, 204, 206, 249, 250, 288, 290, 471, 474, 493, 494, 549, 553]}}, "density_of_states": {"bin_width_cm-1": 40, "percent_of_modes": [7, 24, 20, 15, 2, 4, 7, 4, 0, 0, 0, 4, 7, 6, 0]}, "mean_frequency_cm-1": 184, "mean_frequency_by_element_cm-1": {"Rb": 74, "Sb": 146, "Br": 74, "F": 269}, "debye_temperature_of_the_mean_frequency_K": 352, "widest_gap_cm-1": 166, "branch_groups": [{"branches": 24, "range_cm-1": [0, 167], "kinetic_energy_percent": {"F": 30, "Rb": 25, "Br": 25, "Sb": 20}}, {"branches": 2, "range_cm-1": [196, 221], "kinetic_energy_percent": {"F": 89}}, {"branches": 4, "range_cm-1": [245, 293], "kinetic_energy_percent": {"F": 91}}, {"branches": 6, "range_cm-1": [459, 561], "kinetic_energy_percent": {"F": 88, "Sb": 12}}], "zero_point_energy_meV_per_atom": 34.1, "vibrational_free_energy_meV_per_atom": {"50 K": 33, "100 K": 26, "200 K": 2, "298 K": -33, "600 K": -181, "1000 K": -435}, "vibrational_entropy_J_per_K_mol_atoms": {"50 K": 7.4, "100 K": 16.6, "200 K": 29.5, "298 K": 38.2, "600 K": 54.7, "1000 K": 67.2}, "isochoric_heat_capacity_J_per_K_mol_atoms": {"50 K": 10.4, "100 K": 16.1, "200 K": 20.7, "298 K": 22.6, "600 K": 24.3, "1000 K": 24.7}, "isochoric_specific_heat_at_298_K_J_per_g_K": 0.394, "mean_on_site_force_constant_N_per_m": {"Rb": 31, "Sb": 309, "Br": 33, "F": 112}, "rms_displacement_along_one_axis_at_298_K_Å": {"Rb": 0.167, "Sb": 0.142, "Br": 0.189, "F": 0.175}, "rms_displacement_along_one_axis_at_0_K_Å": {"Rb": 0.056, "Sb": 0.044, "Br": 0.06, "F": 0.074}, "rms_displacement_by_axis_at_298_K_Å": {"Rb": {"a": 0.15, "b": 0.173, "c": 0.164}, "Sb": {"a": 0.134, "b": 0.152, "c": 0.14}, "Br": {"a": 0.198, "b": 0.162, "c": 0.167}, "F": {"a": 0.158, "b": 0.186, "c": 0.178}}}, "structure": {"cell": {"a": 4.494, "b": 7.7, "c": 8.97, "alpha": 110.45, "beta": 100.04, "gamma": 104.07}, "sites": [["Rb", "2i", 0.0148, 0.189, 0.3504], ["Sb", "2i", 0.314, 0.6608, 0.2078], ["Br", "2i", 0.437, 0.2675, 0.0714], ["F", "2i", 0.2209, 0.2584, 0.6988], ["F", "2i", 0.305, 0.6232, 0.415], ["F", "2i", 0.3962, 0.9446, 0.3189]], "relaxed_in": "r²SCAN", "starting_structure": "a measured one from the Crystallography Open Database"}, "ground_state": {"method": "r²SCAN", "program": "dft", "energy_above_hull_meV_per_atom": 0, "magnetic_order": "none"}, "notes_on_the_results": {"notes": ["The zone's boundary is listed only where a wave doubles the cell. The softest mode there has 36% of its kinetic energy on Sb, 27% on Rb, 25% on Br and 12% on F, and moves the atoms mostly along c."]}, "run_times": {"this_property": ["r²SCAN single point, 37 runs (12 atoms, 64 k-points): 15 to 25 s each on 4 vCPUs (AMD EPYC), summing to 11 min.", "r²SCAN single point, 126 runs (24 atoms, 32 k-points): 9 to 18 s each on 16 vCPUs (AMD EPYC), summing to 26 min.", "r²SCAN DFPT permittivity and Born charges with their ground state (12 atoms, 45 k-points, further k-points of its own for the field's response): 14 s on 16 vCPUs (AMD EPYC).", "phonopy, phonon spectrum and thermal properties from given force constants (12 atoms): 15 s on 4 vCPUs (Intel Xeon).", "phonopy, phonon density of states from given force constants (12 atoms): 3 s on 4 vCPUs (AMD EPYC).", "phonopy, phonon dispersion from given force constants (12 atoms): 2 s on 4 vCPUs (Intel Xeon).", "Together these used 7.8 vCPU-hours."]}}